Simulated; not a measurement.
{"formula": "Ti3MoMn4", "space_group": "P4/mmm", "property": "plasma frequency and Fermi velocity", "method": {"name": "r²SCAN", "program": "The DFT code and BoltzTraP2 26.3.1", "known_error": "In our tests on 28 metals, its plasma frequencies missed the measured ones by 13% in the median and were mostly too high, most of all in the magnets Fe and FeSn, at 1.7 and 2.6 times the measured."}, "notes": ["BoltzTraP2 interpolated the bands from 1683 irreducible k-points. The sums over the Fermi surface are at 300 K, without spin–orbit coupling. The plasma frequency is Drude's, unscreened. All electrons are taken to have one mean free path λ, which isn't calculated. Correlations that make electrons heavier are left out.", "These are the figures of the magnetic order that is given, and can change much with that order.", "The remaining notes are on the crystal's structure and ground state.", "r²SCAN can give a metal moments that are too large, or that the real one lacks, and can choose the wrong order."], "values": {"plasma_frequency_eV": 3.97, "rms_fermi_velocity_1e5_m_per_s": 4.09, "resistivity_times_mean_free_path_1e-16_ohm_m2": 13.7, "lowest_plasma_frequency_eV": 2.32, "highest_plasma_frequency_eV": 4.58, "resistivity_times_mean_free_path_along_best_axis_1e-16_ohm_m2": 10.1, "resistivity_times_mean_free_path_along_worst_axis_1e-16_ohm_m2": 47.0}, "structure": {"cell": {"a": 2.978, "c": 11.999}, "sites": [["Ti", "1a", 0, 0, 0], ["Ti", "2g", 0, 0, 0.2531], ["Mo", "1b", 0, 0, 0.5], ["Mn", "2h", 0.5, 0.5, 0.1255], ["Mn", "2h", 0.5, 0.5, 0.3794]], "relaxed_in": "r²SCAN", "starting_structure": "a calculated one from the Alexandria database"}, "ground_state": {"method": "r²SCAN", "program": "dft", "energy_above_hull_meV_per_atom": 71, "magnetic_order": "antiferromagnetic"}, "notes_on_the_results": {"notes": ["The plasma frequency is 4.58 eV in the ab plane and 2.32 along c, with a root mean square of 3.97. On their own k-mesh, these sums have 0.48 states per eV and atom at the Fermi level.", "The resistivity times λ is 10.1 × 10⁻¹⁶ Ω m² in the ab plane and 47.0 along c, with a harmonic mean of 13.7."]}, "run_times": {"this_property": ["r²SCAN single point with band energies, 13 runs (16 atoms, 576 k-points, spin-polarised): from 30 s (bands at 56 k-points) to 82 s (bands at 320 k-points) on 16 vCPUs (AMD EPYC), summing to 14 min.", "BoltzTraP2, band interpolation and Boltzmann transport, 5 runs (16 atoms): from 9 s (22 bands, 56 irreducible k-points) to 42 s (24 bands, 1,683 irreducible k-points) on 4 vCPUs (AMD EPYC), summing to 85 s.", "Together these used 3.7 vCPU-hours."]}}